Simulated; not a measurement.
{"formula": "Ag2Ga3", "space_group": "C2/c", "property": "Bader charges", "method": {"name": "r²SCAN, with Bader's analysis of the density", "program": "our DFT code", "known_error": "In our tests on over 100 crystals, our DFT code's and VASP's mean charges of an element differed by 0.01 e in the median, and by about 0.3 e at most, in perchlorates, where our DFT code's match a calculation with all the electrons."}, "notes": ["Sites are numbered by element in the order of the structure's list, and are given only where an element's atoms differ by 0.05 e or more.", "A Bader charge is not an oxidation state: in a salt it's usually smaller, and in an alloy it also counts how the atoms share the space.", "Our own script averages the atoms' charges, and gives any maximum of the density on a bond between two like atoms of a non-metal or metalloid to those atoms.", "Electrons between the atoms, as in an electride, count as an atom's unless the density has a maximum there."], "structure": {"cell": {"a": 12.377, "b": 4.665, "c": 7.987, "beta": 127.03}, "sites": [["Ag", "8f", 0.0601, 0.2381, 0.1354], ["Ga", "4e", 0, 0.7157, 0.25], ["Ga", "8f", 0.2236, 0.0006, 0.0531]], "relaxed_in": "r²SCAN", "starting_structure": "a calculated one from the Alexandria database"}, "values": {"mean_charges_e": {"Ag": -0.25, "Ga": 0.17}, "charges_of_unlike_sites_e": {"Ga1": 0.21, "Ga2": 0.15}, "mean_basin_volumes_Å3": {"Ag": 19.6, "Ga": 17.6}}, "ground_state": {"method": "r²SCAN", "program": "our DFT code", "energy_above_hull_meV_per_atom": 89, "magnetic_order": "none"}, "run_times": {"this_property": ["Our DFT code, r²SCAN single point with Bader charges (10 atoms, 480 k-points): 21 s on 16 vCPUs (Intel Xeon)."]}}